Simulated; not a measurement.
{"formula": "NaGaGeO4", "space_group": "I-4", "property": "refractive index and optical absorption", "method": {"name": "r²SCAN by independent particles, moved to HSE06's gap, without excitons, local fields, phonons or spin–orbit coupling", "program": "dft", "known_error": "In our tests on 54 crystals with direct gaps over 1.2 eV, it missed the refractive index measured below the gap by 3% on average, while Abbe numbers were about a quarter too high, and absorption near the edge was often only half the measured."}, "notes": ["The remaining notes are on the crystal's structure and ground state.", "The gap in r²SCAN is typically 20 to 30% too narrow, by our tests."], "structure": {"cell": {"a": 5.099, "c": 7.661}, "sites": [["Na", "2a", 0, 0, 0], ["Ga", "2c", 0, 0.5, 0.25], ["Ge", "2b", 0, 0, 0.5], ["O", "8g", 0.1607, 0.2425, 0.3776]], "relaxed_in": "r²SCAN", "starting_structure": "a calculated one, made by putting other elements into a structure from the Materials Project or the Crystallography Open Database and relaxing it with the learned potential PET-OMat"}, "values": {"refractive_index_at_long_wavelengths": 1.63, "electronic_permittivity": 2.66, "refractive_index_at_589_nm": 1.65, "refractive_index_at_589_nm_by_polarisation": {"across c": 1.66, "along c": 1.64}, "birefringence_at_long_wavelengths": 0.016, "birefringence_at_589_nm": 0.016, "abbe_number": 45, "onset_of_direct_absorption_at_1_per_μm_eV": 5.36, "onset_above_band_gap_eV": 0.13, "onset_of_direct_absorption_at_10_per_μm_eV": 5.86, "direct_absorption_at_589_nm_per_μm": 0, "efficiency_of_an_ideal_solar_cell_0.5_μm_thick_by_direct_absorption_percent": 0.0}, "ground_state": {"method": "r²SCAN", "program": "dft", "energy_above_hull_meV_per_atom": 21, "magnetic_order": "none"}, "notes_on_the_results": {"notes": ["Every transition is moved up by 1.13 eV, which makes the least direct gap 5.33 eV, as in HSE06. The band gap in HSE06 is 5.23 eV, and without phonons nothing is absorbed between the two.", "The transition across r²SCAN's least direct gap, at Γ, is allowed: its Kane energy 2|p|²/m is 2.62 eV, as a mean over polarisations (0.00 across c and 7.9 along c). Another strong transition lies only 0.11 eV higher, and isn't counted.", "Some polarisation reaches 1 per μm at 5.33 eV, and at 5.45 eV all of them do, a spread of 0.12 eV. By axis, it is first reached at 5.45 eV across c and 5.33 eV along c.", "Up to 12 eV, the mean ε₂, smoothed by 0.1 eV, has peaks of 2.0 at 7.9 eV and 3.1 at 11.3 eV.", "The onsets share the error of HSE06's gap. In our tests on crystals other than halides to which it gave 4 to 6 eV, HSE06 missed 14 measured band gaps by 0.4 eV on average, nearly always too narrow, and 28 edges of absorption by as much, either way.", "The remaining notes are on the crystal's structure and ground state.", "The crystal lies 21 meV per atom above another structure of this formula, one built by analogy with a form of NaGaSiO₄, in space group P6_3."]}, "run_times": {"this_property": ["HSE06 single point (7 atoms, 4×4×4 k-mesh): 7 s on 16 vCPUs (Intel Xeon).", "r²SCAN single point with independent-particle optics (7 atoms, 6×6×6 k-mesh, 52 bands, k·p interpolation between the k-points): 28 s on 4 vCPUs (Intel Xeon).", "r²SCAN single point with independent-particle optics (7 atoms, 6×6×6 k-mesh, 1 k-point for the optics, 13 empty bands): 13 s on 4 vCPUs (Intel Xeon).", "Together these used 4.6 vCPU-minutes."]}}